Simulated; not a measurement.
{"formula": "Ba2Ag2US5", "space_group": "C2/m", "property": "refractive index and optical absorption", "method": {"name": "r²SCAN+rVV10 by independent particles, moved to HSE06's gap, without excitons, local fields, phonons or spin–orbit coupling", "program": "dft", "known_error": "We have no test on magnets, and in our tests on 54 other crystals with direct gaps over 1.2 eV, it missed the refractive index measured below the gap by 3% on average."}, "notes": ["Spin–orbit coupling, which is left out, splits a partly filled f shell, and may change the gap and this spectrum markedly.", "The onsets share the error of HSE06's gap. We have no test on such magnets, and in our tests on four magnetic dioxides of actinides HSE06 missed the measured gap by 0.3 eV on average.", "Coordinates of k are in the reciprocal axes of the conventional cell.", "The remaining notes are on the crystal's structure and ground state.", "A partly filled 5f shell has several states in r²SCAN, and a calculation can end in one that is up to 0.1 eV per atom above the lowest, with another gap and another ranking of the magnetic orders.", "The ground state's moments on uranium are the spins alone, without the orbital moments that spin–orbit coupling brings. The real moments on uranium, and their order, may be quite different, or they may vanish.", "r²SCAN puts the filled 5f levels of uranium too high and the empty ones too low, so the real gap may be much wider than r²SCAN's.", "r²SCAN+rVV10 can choose the wrong magnetic order, or give one to a crystal that really has none."], "caution": "Some of these results are doubtful; see the notes after them.", "structure": {"cell": {"a": 13.864, "b": 4.188, "c": 9.906, "beta": 119.06}, "sites": [["Ag", "4i", 0.4205, 0, 0.6785], ["Ba", "4i", 0.1666, 0, 0.7243], ["U", "2a", 0, 0, 0], ["S", "2d", 0, 0.5, 0.5], ["S", "4i", 0.1672, 0, 0.2896], ["S", "4i", 0.3913, 0, 0.0578]], "relaxed_in": "r²SCAN+rVV10", "starting_structure": "a calculated one, made by putting other elements into a structure from the Materials Project or the Crystallography Open Database and relaxing it with the learned potential PET-OMat"}, "values": {"refractive_index_at_long_wavelengths": 2.39, "electronic_permittivity": 5.73, "refractive_index_at_589_nm": 2.6, "refractive_index_at_589_nm_by_polarisation": {"along a": 2.46, "perpendicular to the ab plane": 2.53, "along b": 2.79}, "birefringence_at_long_wavelengths": 0.128, "birefringence_at_589_nm": 0.327, "abbe_number": null, "onset_of_direct_absorption_at_1_per_μm_eV": 2.23, "onset_above_band_gap_eV": 0.25, "onset_of_direct_absorption_at_10_per_μm_eV": 3.31, "direct_absorption_at_589_nm_per_μm": 0, "efficiency_of_an_ideal_solar_cell_0.5_μm_thick_by_direct_absorption_percent": 15.1}, "ground_state": {"method": "r²SCAN+rVV10", "program": "dft", "energy_above_hull_meV_per_atom": 0, "magnetic_order": "ferromagnetic", "kind_of_order_is_decided_in_this_method": false}, "notes_on_the_results": {"notes": ["Every transition is moved up by 1.41 eV, which makes the least direct gap 2.23 eV, as in HSE06. The band gap in HSE06 is 1.97 eV, and without phonons nothing is absorbed between the two.", "The transition across r²SCAN+rVV10's least direct gap, at the zone-boundary point k = (1, 0, 0), is weak: its Kane energy 2|p|²/m is 0.57 eV, as a mean over polarisations. The first transition at that point whose mean Kane energy is 1 eV or more lies 2.34 eV higher.", "Some polarisation reaches 1 per μm at 2.23 eV, and at 2.76 eV all of them do, a spread of 0.53 eV. The first polarisation lies along b and the last at 47° from a, 90° apart.", "Up to 9 eV, the mean ε₂, smoothed by 0.1 eV, has peaks of 1.5 at 2.7 eV, 7.3 at 6.6 eV and 6.8 at 8.5 eV.", "The mean index rises by 0.1659 from 656 to 486 nm, for an Abbe number of 9.6, which doesn't count, since the crystal absorbs at or near those wavelengths.", "Sunlight (AM1.5G) offers 15.2 mA/cm² above the band gap of 1.97 eV, of which a film 500 nm thick on a mirror, with no reflection at its front, absorbs 9.9 by direct transitions. With only the radiative loss of a perfect absorber with that gap, a film's efficiency would be 15.1%. That is as uncertain as the absorption near the edge.", "The shift exceeds the gap that it corrects, so the strength of the absorption near the edge is uncertain. Where that absorption is strong, the index is uncertain too, even at long wavelengths. In a magnet one shift for all transitions is crude, and those within an ion's own shell, which colour many such crystals, are missing. With uranium, spin–orbit coupling could lower the edge by anything from almost nothing to about 1.2 eV, and no value from this spectrum is corrected for that. If p, d or f levels of uranium form a band edge, spin–orbit coupling mixes them, which can brighten a weak or forbidden transition, though not one that parity forbids, and can shrink the spread between polarisations. r²SCAN+rVV10 misplaces the f levels of uranium, so the transitions from or to them are unreliable.", "The remaining notes are on the crystal's structure and ground state.", "The magnetic order is undecided, since the lowest states are too close to rank with confidence.", "The gap depends on the order: in r²SCAN+rVV10 and on the same k-points, another state, with opposed spins and no net moment, has a gap that is 0.06 eV wider."]}, "run_times": {"this_property": ["HSE06 single point with band energies, 2 runs (10 atoms, 30 k-points, bands at 6 k-points, spin-polarised): 3.5 to 3.8 min each on 16 vCPUs.", "PBEsol+U single point, 3 runs (10 atoms, 16 k-points, spin-polarised): 7 to 38 s each on 4 vCPUs, summing to 72 s.", "PBEsol+U search for the lowest filling of the orbitals (10 atoms, 16 k-points, spin-polarised, light settings): 1.9 min on 4 vCPUs (AMD EPYC).", "r²SCAN+rVV10 single point with independent-particle optics, 2 runs (10 atoms, 192 k-points, spin-polarised): 89 s (1 k-point for the optics, 38 empty bands) and 10 min (69 empty bands, k·p interpolation between the k-points) on 16 vCPUs (Intel Xeon).", "Together these used 5.3 vCPU-hours."]}}